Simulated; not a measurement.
{"material": "amorphous Lu₀.₉Ca₀.₁O₁.₄₅ on 4H-SiC", "family": "amorphous insulators on GaN and silicon carbide", "design": {"channel": "4H-SiC", "host": "Lu", "guest": "Ca", "share": 0.1, "nitrogen": 0}, "what": "one periodic stack of amorphous Lu₀.₉Ca₀.₁O₁.₄₅ and 4H-SiC(0001), with two interfaces", "formula": "Ca4Lu34C120H24O67Si120", "method": "Quenched from the melt with the learned potential PET-MAD, and partly relaxed in r²SCAN with the channel's inner planes held. The barriers use this stack's line-up, HSE06 edges for the channel, and dielectric-dependent PBE0 edges for the vibrating glass. The channel is two mirrored halves, whose backs are capped with hydrogen and face each other across a gap.", "check_against_measurements": {"summary": "Barriers for holes were compared with 18 photoemission values from three groups, mostly of simple oxides on GaN. A change of insulator within one group's values was 0.63 eV off, against 1.03 eV for predicting no change, but among the metal oxides alone it was hardly better than predicting no change. Barriers for electrons failed the same check (1.6 eV off, no better than no change), and oxynitrides, the interface's own dipole and the other properties are unchecked.", "properties": {"barrier for holes": {"bar": "missed, with an error in a change of 0.63 eV, where 0.5 was allowed and predicting no change gives 1.03", "least_change_taken_as_resolved": "0.65 eV"}}, "failed": {"barrier for electrons": "an error in a change of 1.63 eV, against a bar of 0.50 and 1.60 for predicting no change"}}, "known_limit": "Against 12 measured cases on GaN and SiC, ten of this method's conduction edges were within about 0.8 eV, as often high as low. MgO's was about 3 eV too low, and that of an oxide of Al and Ti 1.5 eV too high. So a change in the barrier for electrons between insulators was no better than predicting none.", "caveats": ["By our own rule, a cell is partly crystallised if its cations' strongest Bragg peak is over half a perfect crystal's. Glassy ones have 0.15 to 0.4 of it, and some lie between.", "The hybrid's gaps of these glasses can miss those of real films by about 2 eV either way. Silica's is 9.9 eV against a measured 8.9 (Afanas'ev and Stesmans, 2000), and MgO's barriers on GaN are 2.3 eV for holes and 0.1 for electrons, against a measured 1.2 and 2.8 (Supardan and colleagues, 2019)."], "quench_ps": 13.8, "partly_crystallised": false, "strongest_bragg_peak_of_the_cations": 0.401, "barriers_ev": {"electrons": -0.157, "holes": 2.556}, "r2scan_gap_at_one_k_point_ev": 1.758, "largest_force_left_ev_angstrom": 0.072, "structure_from_learned_potential": {"lattice_angstrom": [[9.228, 5.328, 0.0], [-9.228, 5.328, 0.0], [0.0, 0.0, 44.538]], "sites_fractional": [["Si", 0.0004, 0.5071, 0.6145], ["Si", 0.1629, 0.8345, 0.6144], ["Si", 0.9937, 0.9969, 0.6165], ["Si", 0.1664, 0.3375, 0.6167], ["Si", 0.332, 0.6715, 0.6151], ["Si", 0.3337, 0.1669, 0.6162], ["Si", 0.4989, 0.5035, 0.6164], ["Si", 0.6635, 0.8426, 0.615], ["Si", 0.4984, 0.0018, 0.6142], ["Si", 0.6714, 0.3318, 0.6169], ["Si", 0.8255, 0.6676, 0.6152], ["Si", 0.8387, 0.1722, 0.6151], ["C", 0.1661, 0.6706, 0.6004], ["C", 0.331, 0.0016, 0.6009], ["C", 0.1647, 0.1675, 0.6032], ["C", 0.3319, 0.5015, 0.6018], ["C", 0.4971, 0.836, 0.6002], ["C", 0.5018, 0.3351, 0.6029], ["C", 0.6623, 0.6714, 0.6016], ["C", 0.834, 0.0038, 0.6009], ["C", 0.6686, 0.167, 0.601], ["C", 0.831, 0.5024, 0.6014], ["C", 0.9954, 0.833, 0.6012], ["C", 0.0028, 0.3394, 0.6014], ["Si", 0.1666, 0.6673, 0.5584], ["Si", 0.3329, 0.0003, 0.5586], ["Si", 0.1662, 0.1669, 0.5596], ["Si", 0.3329, 0.4999, 0.5592], ["Si", 0.4996, 0.8337, 0.5584], ["Si", 0.5005, 0.3336, 0.5596], ["Si", 0.6656, 0.6674, 0.559], ["Si", 0.8335, 0.0006, 0.5588], ["Si", 0.6672, 0.1668, 0.5588], ["Si", 0.8326, 0.5003, 0.559], ["Si", 0.9989, 0.8332, 0.5588], ["Si", 0.0008, 0.3344, 0.5588], ["C", 0.1667, 0.5, 0.5447], ["C", 0.3333, 0.8333, 0.5447], ["C", 0.1667, 1.0, 0.5447], ["C", 0.3333, 0.3333, 0.5447], ["C", 0.5, 0.6667, 0.5447], ["C", 0.5, 0.1667, 0.5447], ["C", 0.6667, 0.5, 0.5447], ["C", 0.8333, 0.8333, 0.5447], ["C", 0.6667, 1.0, 0.5447], ["C", 0.8333, 0.3333, 0.5447], ["C", 0.0, 0.6667, 0.5447], ["C", 0.0, 0.1667, 0.5447], ["Si", 0.1667, 0.5, 0.5022], ["Si", 0.3333, 0.8333, 0.5022], ["Si", 0.1667, 1.0, 0.5022], ["Si", 0.3333, 0.3333, 0.5022], ["Si", 0.5, 0.6667, 0.5022], ["Si", 0.5, 0.1667, 0.5022], ["Si", 0.6667, 0.5, 0.5022], ["Si", 0.8333, 0.8333, 0.5022], ["Si", 0.6667, 1.0, 0.5022], ["Si", 0.8333, 0.3333, 0.5022], ["Si", 0.0, 0.6667, 0.5022], ["Si", 0.0, 0.1667, 0.5022], ["C", 0.1667, 0.6667, 0.4881], ["C", 0.3333, 0.0, 0.4881], ["C", 0.1667, 0.1667, 0.4881], ["C", 0.3333, 0.5, 0.4881], ["C", 0.5, 0.8333, 0.4881], ["C", 0.5, 0.3333, 0.4881], ["C", 0.6667, 0.6667, 0.4881], ["C", 0.8333, 0.0, 0.4881], ["C", 0.6667, 0.1667, 0.4881], ["C", 0.8333, 0.5, 0.4881], ["C", 0.0, 0.8333, 0.4881], ["C", 0.0, 0.3333, 0.4881], ["Si", 0.1667, 0.6667, 0.4457], ["Si", 0.3333, 0.0, 0.4457], ["Si", 0.1667, 0.1667, 0.4457], ["Si", 0.3333, 0.5, 0.4457], ["Si", 0.5, 0.8333, 0.4457], ["Si", 0.5, 0.3333, 0.4457], ["Si", 0.6667, 0.6667, 0.4457], ["Si", 0.8333, 0.0, 0.4457], ["Si", 0.6667, 0.1667, 0.4457], ["Si", 0.8333, 0.5, 0.4457], ["Si", 0.0, 0.8333, 0.4457], ["Si", 0.0, 0.3333, 0.4457], ["C", 1.0, 0.5, 0.4317], ["C", 0.1667, 0.8333, 0.4317], ["C", 0.0, 0.0, 0.4317], ["C", 0.1667, 0.3333, 0.4317], ["C", 0.3333, 0.6667, 0.4317], ["C", 0.3333, 0.1667, 0.4317], ["C", 0.5, 0.5, 0.4317], ["C", 0.6667, 0.8333, 0.4317], ["C", 0.5, 1.0, 0.4317], ["C", 0.6667, 0.3333, 0.4317], ["C", 0.8333, 0.6667, 0.4317], ["C", 0.8333, 0.1667, 0.4317], ["Si", 1.0, 0.5, 0.3892], ["Si", 0.1667, 0.8333, 0.3892], ["Si", 0.0, 0.0, 0.3892], ["Si", 0.1667, 0.3333, 0.3892], ["Si", 0.3333, 0.6667, 0.3892], ["Si", 0.3333, 0.1667, 0.3892], ["Si", 0.5, 0.5, 0.3892], ["Si", 0.6667, 0.8333, 0.3892], ["Si", 0.5, 1.0, 0.3892], ["Si", 0.6667, 0.3333, 0.3892], ["Si", 0.8333, 0.6667, 0.3892], ["Si", 0.8333, 0.1667, 0.3892], ["C", 0.1667, 0.6667, 0.375], ["C", 0.3333, 0.0, 0.375], ["C", 0.1667, 0.1667, 0.375], ["C", 0.3333, 0.5, 0.375], ["C", 0.5, 0.8333, 0.375], ["C", 0.5, 0.3333, 0.375], ["C", 0.6667, 0.6667, 0.375], ["C", 0.8333, 0.0, 0.375], ["C", 0.6667, 0.1667, 0.375], ["C", 0.8333, 0.5, 0.375], ["C", 0.0, 0.8333, 0.375], ["C", 0.0, 0.3333, 0.375], ["H", 0.1667, 0.6667, 0.351], ["H", 0.3333, 0.0, 0.351], ["H", 0.1667, 0.1667, 0.351], ["H", 0.3333, 0.5, 0.351], ["H", 0.5, 0.8333, 0.351], ["H", 0.5, 0.3333, 0.351], ["H", 0.6667, 0.6667, 0.351], ["H", 0.8333, 0.0, 0.351], ["H", 0.6667, 0.1667, 0.351], ["H", 0.8333, 0.5, 0.351], ["H", 0.0, 0.8333, 0.351], ["H", 0.0, 0.3333, 0.351], ["Si", 0.0048, 0.5019, 0.999], ["Si", 0.171, 0.8344, 0.0014], ["Si", 0.0039, 0.0045, 0.001], ["Si", 0.1684, 0.3358, 0.0001], ["Si", 0.3363, 0.6739, 0.0003], ["Si", 0.3341, 0.1676, 0.9989], ["Si", 0.5001, 0.5042, 0.9991], ["Si", 0.6695, 0.8385, 0.9993], ["Si", 0.5006, 0.001, 0.0007], ["Si", 0.6667, 0.3345, 0.9993], ["Si", 0.8358, 0.6702, 0.9993], ["Si", 0.8397, 0.1713, 0.0013], ["C", 0.1679, 0.6675, 0.0148], ["C", 0.3354, 0.0029, 0.0145], ["C", 0.1701, 0.1699, 0.0143], ["C", 0.3352, 0.5043, 0.0136], ["C", 0.5031, 0.8369, 0.0146], ["C", 0.5013, 0.3364, 0.0131], ["C", 0.6686, 0.6691, 0.0132], ["C", 0.8362, 0.0027, 0.0146], ["C", 0.6689, 0.1695, 0.0136], ["C", 0.8349, 0.5017, 0.0127], ["C", 0.002, 0.835, 0.0139], ["C", 0.0037, 0.3373, 0.0148], ["Si", 0.1667, 0.6663, 0.0568], ["Si", 0.3337, 0.0007, 0.0567], ["Si", 0.1674, 0.1673, 0.0565], ["Si", 0.3337, 0.5008, 0.0563], ["Si", 0.5005, 0.8338, 0.0567], ["Si", 0.5002, 0.334, 0.056], ["Si", 0.6669, 0.6669, 0.0561], ["Si", 0.8337, 0.0003, 0.0567], ["Si", 0.6669, 0.1673, 0.0564], ["Si", 0.8334, 0.5002, 0.0559], ["Si", 1.0, 0.8333, 0.0565], ["Si", 0.0009, 0.3343, 0.0567], ["C", 0.1667, 0.5, 0.0705], ["C", 0.3333, 0.8333, 0.0705], ["C", 0.1667, 1.0, 0.0705], ["C", 0.3333, 0.3333, 0.0705], ["C", 0.5, 0.6667, 0.0705], ["C", 0.5, 0.1667, 0.0705], ["C", 0.6667, 0.5, 0.0705], ["C", 0.8333, 0.8333, 0.0705], ["C", 0.6667, 1.0, 0.0705], ["C", 0.8333, 0.3333, 0.0705], ["C", 0.0, 0.6667, 0.0705], ["C", 0.0, 0.1667, 0.0705], ["Si", 0.1667, 0.5, 0.1131], ["Si", 0.3333, 0.8333, 0.1131], ["Si", 0.1667, 1.0, 0.1131], ["Si", 0.3333, 0.3333, 0.1131], ["Si", 0.5, 0.6667, 0.1131], ["Si", 0.5, 0.1667, 0.1131], ["Si", 0.6667, 0.5, 0.1131], ["Si", 0.8333, 0.8333, 0.1131], ["Si", 0.6667, 1.0, 0.1131], ["Si", 0.8333, 0.3333, 0.1131], ["Si", 0.0, 0.6667, 0.1131], ["Si", 0.0, 0.1667, 0.1131], ["C", 0.1667, 0.6667, 0.1272], ["C", 0.3333, 0.0, 0.1272], ["C", 0.1667, 0.1667, 0.1272], ["C", 0.3333, 0.5, 0.1272], ["C", 0.5, 0.8333, 0.1272], ["C", 0.5, 0.3333, 0.1272], ["C", 0.6667, 0.6667, 0.1272], ["C", 0.8333, 0.0, 0.1272], ["C", 0.6667, 0.1667, 0.1272], ["C", 0.8333, 0.5, 0.1272], ["C", 0.0, 0.8333, 0.1272], ["C", 0.0, 0.3333, 0.1272], ["Si", 0.1667, 0.6667, 0.1696], ["Si", 0.3333, 0.0, 0.1696], ["Si", 0.1667, 0.1667, 0.1696], ["Si", 0.3333, 0.5, 0.1696], ["Si", 0.5, 0.8333, 0.1696], ["Si", 0.5, 0.3333, 0.1696], ["Si", 0.6667, 0.6667, 0.1696], ["Si", 0.8333, 0.0, 0.1696], ["Si", 0.6667, 0.1667, 0.1696], ["Si", 0.8333, 0.5, 0.1696], ["Si", 0.0, 0.8333, 0.1696], ["Si", 0.0, 0.3333, 0.1696], ["C", 1.0, 0.5, 0.1836], ["C", 0.1667, 0.8333, 0.1836], ["C", 0.0, 0.0, 0.1836], ["C", 0.1667, 0.3333, 0.1836], ["C", 0.3333, 0.6667, 0.1836], ["C", 0.3333, 0.1667, 0.1836], ["C", 0.5, 0.5, 0.1836], ["C", 0.6667, 0.8333, 0.1836], ["C", 0.5, 1.0, 0.1836], ["C", 0.6667, 0.3333, 0.1836], ["C", 0.8333, 0.6667, 0.1836], ["C", 0.8333, 0.1667, 0.1836], ["Si", 1.0, 0.5, 0.2261], ["Si", 0.1667, 0.8333, 0.2261], ["Si", 0.0, 0.0, 0.2261], ["Si", 0.1667, 0.3333, 0.2261], ["Si", 0.3333, 0.6667, 0.2261], ["Si", 0.3333, 0.1667, 0.2261], ["Si", 0.5, 0.5, 0.2261], ["Si", 0.6667, 0.8333, 0.2261], ["Si", 0.5, 1.0, 0.2261], ["Si", 0.6667, 0.3333, 0.2261], ["Si", 0.8333, 0.6667, 0.2261], ["Si", 0.8333, 0.1667, 0.2261], ["C", 0.1667, 0.6667, 0.2403], ["C", 0.3333, 0.0, 0.2403], ["C", 0.1667, 0.1667, 0.2403], ["C", 0.3333, 0.5, 0.2403], ["C", 0.5, 0.8333, 0.2403], ["C", 0.5, 0.3333, 0.2403], ["C", 0.6667, 0.6667, 0.2403], ["C", 0.8333, 0.0, 0.2403], ["C", 0.6667, 0.1667, 0.2403], ["C", 0.8333, 0.5, 0.2403], ["C", 0.0, 0.8333, 0.2403], ["C", 0.0, 0.3333, 0.2403], ["H", 0.1667, 0.6667, 0.2643], ["H", 0.3333, 0.0, 0.2643], ["H", 0.1667, 0.1667, 0.2643], ["H", 0.3333, 0.5, 0.2643], ["H", 0.5, 0.8333, 0.2643], ["H", 0.5, 0.3333, 0.2643], ["H", 0.6667, 0.6667, 0.2643], ["H", 0.8333, 0.0, 0.2643], ["H", 0.6667, 0.1667, 0.2643], ["H", 0.8333, 0.5, 0.2643], ["H", 0.0, 0.8333, 0.2643], ["H", 0.0, 0.3333, 0.2643], ["Lu", 0.2504, 0.818, 0.8022], ["Lu", 0.6753, 0.0714, 0.6809], ["O", 0.8063, 0.0892, 0.9081], ["O", 0.1544, 0.8316, 0.6513], ["O", 0.498, 0.9989, 0.9639], ["Lu", 0.4884, 0.8359, 0.7353], ["O", 0.2118, 0.9457, 0.9033], ["O", 0.1797, 0.8343, 0.9648], ["O", 0.8875, 0.481, 0.8422], ["Lu", 0.3447, 0.539, 0.6818], ["O", 0.1682, 0.3244, 0.9041], ["O", 0.3118, 0.6924, 0.7728], ["O", 0.5992, 0.3636, 0.7332], ["Lu", 0.2703, 0.3274, 0.8646], ["Lu", 0.1286, 0.6223, 0.7425], ["O", 0.8116, 0.6693, 0.6522], ["O", 0.0998, 0.7961, 0.7689], ["O", 0.6226, 0.9266, 0.7743], ["O", 0.0239, 0.2691, 0.7746], ["O", 0.3568, 0.3581, 0.7092], ["O", 0.437, 0.2811, 0.8854], ["O", 0.4964, 0.5058, 0.6533], ["O", 0.6837, 0.3201, 0.653], ["Lu", 0.0691, 0.1324, 0.8064], ["O", 0.8989, 0.7747, 0.7121], ["O", 0.1643, 0.3349, 0.9635], ["O", 0.007, 0.5018, 0.9625], ["O", 0.0017, 0.52, 0.6511], ["Lu", 0.6824, 0.4064, 0.8693], ["Lu", 0.3684, 0.0715, 0.8696], ["Lu", 0.0446, 0.9377, 0.7441], ["Lu", 0.6862, 0.7161, 0.9289], ["O", 0.7589, 0.3166, 0.9014], ["Lu", 0.3359, 0.8575, 0.9311], ["O", 0.9479, 0.524, 0.7109], ["Lu", 0.5257, 0.5071, 0.7387], ["O", 0.2237, 0.0276, 0.7107], ["O", 0.6642, 0.8706, 0.6511], ["Ca", 0.4007, 0.1345, 0.7492], ["O", 0.2031, 0.1378, 0.7705], ["Ca", 0.7244, 0.8645, 0.813], ["O", 0.5717, 0.9054, 0.8437], ["Ca", 0.916, 0.6673, 0.8061], ["O", 0.507, 0.0365, 0.7155], ["O", 0.485, 0.639, 0.908], ["Lu", 0.6009, 0.0679, 0.8063], ["O", 0.1657, 0.34, 0.6549], ["Lu", 0.8528, 0.5045, 0.9328], ["O", 0.748, 0.2245, 0.7775], ["Lu", 0.4345, 0.7146, 0.8686], ["Lu", 0.9326, 0.3451, 0.8088], ["O", 0.4011, 0.0275, 0.7934], ["O", 0.1651, 0.4602, 0.7154], ["O", 0.5916, 0.195, 0.8468], ["O", 0.9735, 0.6756, 0.9011], ["Lu", 0.2837, 0.5206, 0.9326], ["Lu", 0.1511, 0.1404, 0.6803], ["Lu", 0.0383, 0.8607, 0.9358], ["Lu", 0.9967, 0.156, 0.9327], ["O", 0.4947, 0.0036, 0.6508], ["O", 0.1683, 0.101, 0.8496], ["Ca", 0.5247, 0.3354, 0.6795], ["Lu", 0.3268, 0.9398, 0.6836], ["O", 0.6621, 0.3289, 0.9611], ["O", 0.3327, 0.1577, 0.6534], ["O", 0.8573, 0.1859, 0.6518], ["O", 0.8383, 0.1245, 0.8284], ["O", 0.0119, 0.0099, 0.9642], ["O", 0.1153, 0.8043, 0.8401], ["Lu", 0.3099, 0.5353, 0.8067], ["O", 0.2612, 0.6675, 0.836], ["O", 0.339, 0.1699, 0.9624], ["O", 0.5309, 0.6686, 0.7114], ["O", 0.8507, 0.1775, 0.9647], ["O", 0.6721, 0.5132, 0.9111], ["O", 0.3357, 0.6891, 0.9637], ["Lu", 0.0859, 0.627, 0.8673], ["O", 0.843, 0.6771, 0.9615], ["Lu", 0.7451, 0.7977, 0.6856], ["O", 0.2523, 0.6667, 0.9007], ["Lu", 0.484, 0.3376, 0.9338], ["O", 0.1404, 0.3494, 0.8283], ["O", 0.2802, 0.7619, 0.7108], ["Lu", 0.712, 0.1011, 0.869], ["O", 0.9524, 0.5071, 0.7766], ["O", 0.431, 0.5392, 0.8446], ["O", 0.9061, 0.9579, 0.7783], ["Lu", 0.8291, 0.0859, 0.7499], ["Lu", 0.9995, 0.8822, 0.8679], ["O", 0.4937, 0.507, 0.9616], ["Lu", 0.9871, 0.3683, 0.6836], ["O", 0.7081, 0.9416, 0.713], ["Lu", 0.7941, 0.3751, 0.7425], ["O", 0.8331, 0.7712, 0.8376], ["O", 0.8199, 0.2321, 0.7143], ["O", 0.3809, 0.4532, 0.7718], ["O", 0.3311, 0.6771, 0.6511], ["O", 0.9823, 0.9852, 0.6534], ["Lu", 0.188, 0.3047, 0.7437], ["O", 0.8939, 0.892, 0.9083], ["Lu", 0.676, 0.1383, 0.9357], ["Lu", 0.9778, 0.6813, 0.679], ["O", 0.6724, 0.8426, 0.9633], ["O", 0.5031, 0.0118, 0.8997], ["O", 0.022, 0.121, 0.7193]]}, "structure_after_r2scan": {"lattice_angstrom": [[9.228, 5.328, 0.0], [-9.228, 5.328, 0.0], [0.0, 0.0, 44.538]], "sites_fractional": [["Si", 0.001, 0.5036, 0.6145], ["Si", 0.1615, 0.8314, 0.6141], ["Si", 0.9947, 0.9963, 0.6154], ["Si", 0.1641, 0.3326, 0.6167], ["Si", 0.3332, 0.6704, 0.6154], ["Si", 0.3317, 0.1645, 0.6152], ["Si", 0.5004, 0.5027, 0.6173], ["Si", 0.6653, 0.8378, 0.6149], ["Si", 0.4998, 0.0017, 0.6145], ["Si", 0.6743, 0.334, 0.6162], ["Si", 0.829, 0.666, 0.6143], ["Si", 0.8334, 0.1666, 0.6144], ["C", 0.1671, 0.668, 0.6006], ["C", 0.3312, 0.9989, 0.6011], ["C", 0.1646, 0.1664, 0.6022], ["C", 0.3324, 0.5001, 0.6028], ["C", 0.4989, 0.8348, 0.6008], ["C", 0.5019, 0.3348, 0.6032], ["C", 0.6635, 0.6683, 0.6017], ["C", 0.8324, 0.0005, 0.6006], ["C", 0.6669, 0.1664, 0.6007], ["C", 0.8341, 0.5021, 0.6007], ["C", 0.9964, 0.8321, 0.6006], ["C", 0.0003, 0.335, 0.6015], ["Si", 0.1668, 0.6668, 0.5585], ["Si", 0.3329, 0.9996, 0.5587], ["Si", 0.1661, 0.1667, 0.5593], ["Si", 0.3331, 0.4997, 0.5595], ["Si", 0.4998, 0.8336, 0.5587], ["Si", 0.5006, 0.3339, 0.5597], ["Si", 0.6657, 0.6667, 0.559], ["Si", 0.8331, 0.9999, 0.5586], ["Si", 0.6666, 0.1665, 0.5587], ["Si", 0.8334, 0.5002, 0.5587], ["Si", 0.9992, 0.8329, 0.5585], ["Si", 0.0003, 0.3336, 0.5589], ["C", 0.1667, 0.5, 0.5447], ["C", 0.3333, 0.8333, 0.5447], ["C", 0.1667, 1.0, 0.5447], ["C", 0.3333, 0.3333, 0.5447], ["C", 0.5, 0.6667, 0.5447], ["C", 0.5, 0.1667, 0.5447], ["C", 0.6667, 0.5, 0.5447], ["C", 0.8333, 0.8333, 0.5447], ["C", 0.6667, 1.0, 0.5447], ["C", 0.8333, 0.3333, 0.5447], ["C", 0.0, 0.6667, 0.5447], ["C", 0.0, 0.1667, 0.5447], ["Si", 0.1667, 0.5, 0.5022], ["Si", 0.3333, 0.8333, 0.5022], ["Si", 0.1667, 1.0, 0.5022], ["Si", 0.3333, 0.3333, 0.5022], ["Si", 0.5, 0.6667, 0.5022], ["Si", 0.5, 0.1667, 0.5022], ["Si", 0.6667, 0.5, 0.5022], ["Si", 0.8333, 0.8333, 0.5022], ["Si", 0.6667, 1.0, 0.5022], ["Si", 0.8333, 0.3333, 0.5022], ["Si", 0.0, 0.6667, 0.5022], ["Si", 0.0, 0.1667, 0.5022], ["C", 0.1667, 0.6667, 0.4881], ["C", 0.3333, 0.0, 0.4881], ["C", 0.1667, 0.1667, 0.4881], ["C", 0.3333, 0.5, 0.4881], ["C", 0.5, 0.8333, 0.4881], ["C", 0.5, 0.3333, 0.4881], ["C", 0.6667, 0.6667, 0.4881], ["C", 0.8333, 0.0, 0.4881], ["C", 0.6667, 0.1667, 0.4881], ["C", 0.8333, 0.5, 0.4881], ["C", 0.0, 0.8333, 0.4881], ["C", 0.0, 0.3333, 0.4881], ["Si", 0.1667, 0.6667, 0.4457], ["Si", 0.3333, 0.0, 0.4457], ["Si", 0.1667, 0.1667, 0.4457], ["Si", 0.3333, 0.5, 0.4457], ["Si", 0.5, 0.8333, 0.4457], ["Si", 0.5, 0.3333, 0.4457], ["Si", 0.6667, 0.6667, 0.4457], ["Si", 0.8333, 0.0, 0.4457], ["Si", 0.6667, 0.1667, 0.4457], ["Si", 0.8333, 0.5, 0.4457], ["Si", 0.0, 0.8333, 0.4457], ["Si", 0.0, 0.3333, 0.4457], ["C", 1.0, 0.5, 0.4317], ["C", 0.1667, 0.8333, 0.4317], ["C", 0.0, 0.0, 0.4317], ["C", 0.1667, 0.3333, 0.4317], ["C", 0.3333, 0.6667, 0.4317], ["C", 0.3333, 0.1667, 0.4317], ["C", 0.5, 0.5, 0.4317], ["C", 0.6667, 0.8333, 0.4317], ["C", 0.5, 1.0, 0.4317], ["C", 0.6667, 0.3333, 0.4317], ["C", 0.8333, 0.6667, 0.4317], ["C", 0.8333, 0.1667, 0.4317], ["Si", 1.0, 0.5, 0.3892], ["Si", 0.1667, 0.8333, 0.3892], ["Si", 0.0, 0.0, 0.3892], ["Si", 0.1667, 0.3333, 0.3892], ["Si", 0.3333, 0.6667, 0.3892], ["Si", 0.3333, 0.1667, 0.3892], ["Si", 0.5, 0.5, 0.3892], ["Si", 0.6667, 0.8333, 0.3892], ["Si", 0.5, 1.0, 0.3892], ["Si", 0.6667, 0.3333, 0.3892], ["Si", 0.8333, 0.6667, 0.3892], ["Si", 0.8333, 0.1667, 0.3892], ["C", 0.1667, 0.6667, 0.375], ["C", 0.3333, 0.0, 0.375], ["C", 0.1667, 0.1667, 0.375], ["C", 0.3333, 0.5, 0.375], ["C", 0.5, 0.8333, 0.375], ["C", 0.5, 0.3333, 0.375], ["C", 0.6667, 0.6667, 0.375], ["C", 0.8333, 0.0, 0.375], ["C", 0.6667, 0.1667, 0.375], ["C", 0.8333, 0.5, 0.375], ["C", 0.0, 0.8333, 0.375], ["C", 0.0, 0.3333, 0.375], ["H", 0.1667, 0.6667, 0.351], ["H", 0.3333, 0.0, 0.351], ["H", 0.1667, 0.1667, 0.351], ["H", 0.3333, 0.5, 0.351], ["H", 0.5, 0.8333, 0.351], ["H", 0.5, 0.3333, 0.351], ["H", 0.6667, 0.6667, 0.351], ["H", 0.8333, 0.0, 0.351], ["H", 0.6667, 0.1667, 0.351], ["H", 0.8333, 0.5, 0.351], ["H", 0.0, 0.8333, 0.351], ["H", 0.0, 0.3333, 0.351], ["Si", 0.0033, 0.4988, 0.9992], ["Si", 0.1701, 0.8311, 0.0017], ["Si", 0.0021, 0.0008, 0.001], ["Si", 0.1655, 0.3316, 0.0005], ["Si", 0.3341, 0.669, 0.0004], ["Si", 0.3316, 0.1638, 0.9991], ["Si", 0.498, 0.4996, 0.9991], ["Si", 0.6674, 0.8347, 0.9989], ["Si", 0.4975, 0.9963, 0.0007], ["Si", 0.6649, 0.3298, 0.9995], ["Si", 0.8341, 0.6655, 0.9994], ["Si", 0.8381, 0.168, 0.0015], ["C", 0.1668, 0.6644, 0.0149], ["C", 0.3338, 0.0, 0.0146], ["C", 0.1679, 0.1664, 0.0144], ["C", 0.3334, 0.5003, 0.0136], ["C", 0.5013, 0.8329, 0.0144], ["C", 0.4998, 0.3329, 0.013], ["C", 0.667, 0.6658, 0.0128], ["C", 0.8345, 0.9993, 0.0143], ["C", 0.6669, 0.1652, 0.0136], ["C", 0.8331, 0.498, 0.0127], ["C", 0.0006, 0.8317, 0.0137], ["C", 0.0017, 0.3342, 0.0149], ["Si", 0.1666, 0.6658, 0.0568], ["Si", 0.3334, 0.0002, 0.0567], ["Si", 0.167, 0.1667, 0.0566], ["Si", 0.3333, 0.5001, 0.0563], ["Si", 0.5002, 0.8331, 0.0565], ["Si", 0.4999, 0.3333, 0.056], ["Si", 0.6665, 0.6663, 0.0559], ["Si", 0.8334, 0.9997, 0.0566], ["Si", 0.6665, 0.1664, 0.0564], ["Si", 0.8331, 0.4995, 0.056], ["Si", 0.9998, 0.8328, 0.0565], ["Si", 0.0005, 0.3338, 0.0568], ["C", 0.1667, 0.5, 0.0705], ["C", 0.3333, 0.8333, 0.0705], ["C", 0.1667, 1.0, 0.0705], ["C", 0.3333, 0.3333, 0.0705], ["C", 0.5, 0.6667, 0.0705], ["C", 0.5, 0.1667, 0.0705], ["C", 0.6667, 0.5, 0.0705], ["C", 0.8333, 0.8333, 0.0705], ["C", 0.6667, 1.0, 0.0705], ["C", 0.8333, 0.3333, 0.0705], ["C", 0.0, 0.6667, 0.0705], ["C", 0.0, 0.1667, 0.0705], ["Si", 0.1667, 0.5, 0.1131], ["Si", 0.3333, 0.8333, 0.1131], ["Si", 0.1667, 1.0, 0.1131], ["Si", 0.3333, 0.3333, 0.1131], ["Si", 0.5, 0.6667, 0.1131], ["Si", 0.5, 0.1667, 0.1131], ["Si", 0.6667, 0.5, 0.1131], ["Si", 0.8333, 0.8333, 0.1131], ["Si", 0.6667, 1.0, 0.1131], ["Si", 0.8333, 0.3333, 0.1131], ["Si", 0.0, 0.6667, 0.1131], ["Si", 0.0, 0.1667, 0.1131], ["C", 0.1667, 0.6667, 0.1272], ["C", 0.3333, 0.0, 0.1272], ["C", 0.1667, 0.1667, 0.1272], ["C", 0.3333, 0.5, 0.1272], ["C", 0.5, 0.8333, 0.1272], ["C", 0.5, 0.3333, 0.1272], ["C", 0.6667, 0.6667, 0.1272], ["C", 0.8333, 0.0, 0.1272], ["C", 0.6667, 0.1667, 0.1272], ["C", 0.8333, 0.5, 0.1272], ["C", 0.0, 0.8333, 0.1272], ["C", 0.0, 0.3333, 0.1272], ["Si", 0.1667, 0.6667, 0.1696], ["Si", 0.3333, 0.0, 0.1696], ["Si", 0.1667, 0.1667, 0.1696], ["Si", 0.3333, 0.5, 0.1696], ["Si", 0.5, 0.8333, 0.1696], ["Si", 0.5, 0.3333, 0.1696], ["Si", 0.6667, 0.6667, 0.1696], ["Si", 0.8333, 0.0, 0.1696], ["Si", 0.6667, 0.1667, 0.1696], ["Si", 0.8333, 0.5, 0.1696], ["Si", 0.0, 0.8333, 0.1696], ["Si", 0.0, 0.3333, 0.1696], ["C", 1.0, 0.5, 0.1836], ["C", 0.1667, 0.8333, 0.1836], ["C", 0.0, 0.0, 0.1836], ["C", 0.1667, 0.3333, 0.1836], ["C", 0.3333, 0.6667, 0.1836], ["C", 0.3333, 0.1667, 0.1836], ["C", 0.5, 0.5, 0.1836], ["C", 0.6667, 0.8333, 0.1836], ["C", 0.5, 1.0, 0.1836], ["C", 0.6667, 0.3333, 0.1836], ["C", 0.8333, 0.6667, 0.1836], ["C", 0.8333, 0.1667, 0.1836], ["Si", 1.0, 0.5, 0.2261], ["Si", 0.1667, 0.8333, 0.2261], ["Si", 0.0, 0.0, 0.2261], ["Si", 0.1667, 0.3333, 0.2261], ["Si", 0.3333, 0.6667, 0.2261], ["Si", 0.3333, 0.1667, 0.2261], ["Si", 0.5, 0.5, 0.2261], ["Si", 0.6667, 0.8333, 0.2261], ["Si", 0.5, 1.0, 0.2261], ["Si", 0.6667, 0.3333, 0.2261], ["Si", 0.8333, 0.6667, 0.2261], ["Si", 0.8333, 0.1667, 0.2261], ["C", 0.1667, 0.6667, 0.2403], ["C", 0.3333, 0.0, 0.2403], ["C", 0.1667, 0.1667, 0.2403], ["C", 0.3333, 0.5, 0.2403], ["C", 0.5, 0.8333, 0.2403], ["C", 0.5, 0.3333, 0.2403], ["C", 0.6667, 0.6667, 0.2403], ["C", 0.8333, 0.0, 0.2403], ["C", 0.6667, 0.1667, 0.2403], ["C", 0.8333, 0.5, 0.2403], ["C", 0.0, 0.8333, 0.2403], ["C", 0.0, 0.3333, 0.2403], ["H", 0.1667, 0.6667, 0.2643], ["H", 0.3333, 0.0, 0.2643], ["H", 0.1667, 0.1667, 0.2643], ["H", 0.3333, 0.5, 0.2643], ["H", 0.5, 0.8333, 0.2643], ["H", 0.5, 0.3333, 0.2643], ["H", 0.6667, 0.6667, 0.2643], ["H", 0.8333, 0.0, 0.2643], ["H", 0.6667, 0.1667, 0.2643], ["H", 0.8333, 0.5, 0.2643], ["H", 0.0, 0.8333, 0.2643], ["H", 0.0, 0.3333, 0.2643], ["Lu", 0.2423, 0.7718, 0.8017], ["Lu", 0.6728, 0.0243, 0.6819], ["O", 0.8055, 0.0765, 0.9087], ["O", 0.1484, 0.823, 0.6511], ["O", 0.491, 0.9903, 0.9639], ["Lu", 0.4831, 0.7847, 0.7378], ["O", 0.2056, 0.9221, 0.9039], ["O", 0.1782, 0.8276, 0.9651], ["O", 0.8811, 0.4364, 0.8421], ["Lu", 0.321, 0.5166, 0.683], ["O", 0.1688, 0.3114, 0.9041], ["O", 0.303, 0.6437, 0.773], ["O", 0.5845, 0.3065, 0.7321], ["Lu", 0.2606, 0.2903, 0.8652], ["Lu", 0.1173, 0.5729, 0.7424], ["O", 0.8176, 0.6623, 0.6514], ["O", 0.0897, 0.7444, 0.7683], ["O", 0.6186, 0.8766, 0.7769], ["O", 0.0121, 0.2106, 0.7755], ["O", 0.338, 0.2989, 0.7091], ["O", 0.4323, 0.2564, 0.8861], ["O", 0.5032, 0.5114, 0.6552], ["O", 0.695, 0.3339, 0.6521], ["Lu", 0.0754, 0.0848, 0.8051], ["O", 0.8562, 0.7158, 0.7135], ["O", 0.1595, 0.3279, 0.9639], ["O", 0.005, 0.4981, 0.9627], ["O", 0.0061, 0.5126, 0.6514], ["Lu", 0.6769, 0.3865, 0.869], ["Lu", 0.3634, 0.0461, 0.8704], ["Lu", 0.0213, 0.8774, 0.7438], ["Lu", 0.6837, 0.7034, 0.9295], ["O", 0.7509, 0.2992, 0.9019], ["Lu", 0.33, 0.8389, 0.9316], ["O", 0.9374, 0.4919, 0.7108], ["Lu", 0.5055, 0.4459, 0.7386], ["O", 0.1887, 0.9296, 0.7078], ["O", 0.6644, 0.8501, 0.6518], ["Ca", 0.3841, 0.0727, 0.7455], ["O", 0.1941, 0.0817, 0.768], ["Ca", 0.7215, 0.8262, 0.817], ["O", 0.5579, 0.8695, 0.8451], ["Ca", 0.9078, 0.6196, 0.8063], ["O", 0.4913, 0.9722, 0.7153], ["O", 0.4845, 0.6194, 0.9078], ["Lu", 0.5923, 0.0264, 0.8065], ["O", 0.1585, 0.3335, 0.6545], ["Lu", 0.8489, 0.4912, 0.9327], ["O", 0.7418, 0.1756, 0.7768], ["Lu", 0.4225, 0.6759, 0.8681], ["Lu", 0.9263, 0.2961, 0.8093], ["O", 0.3941, 0.9768, 0.7902], ["O", 0.1402, 0.4037, 0.7159], ["O", 0.5803, 0.1651, 0.8461], ["O", 0.9719, 0.6528, 0.8994], ["Lu", 0.2879, 0.5078, 0.9334], ["Lu", 0.1489, 0.0829, 0.6821], ["Lu", 0.035, 0.8521, 0.9369], ["Lu", 0.9958, 0.1522, 0.9338], ["O", 0.5004, 0.0021, 0.6516], ["O", 0.1667, 0.0619, 0.8497], ["Ca", 0.5184, 0.3119, 0.6771], ["Lu", 0.3243, 0.8618, 0.6808], ["O", 0.6593, 0.3201, 0.9612], ["O", 0.328, 0.155, 0.6521], ["O", 0.838, 0.1663, 0.6512], ["O", 0.8212, 0.0824, 0.83], ["O", 0.0086, 0.0026, 0.9639], ["O", 0.1046, 0.7608, 0.8391], ["Lu", 0.3044, 0.4892, 0.8066], ["O", 0.2473, 0.6185, 0.8357], ["O", 0.3335, 0.1644, 0.9626], ["O", 0.5071, 0.6121, 0.7138], ["O", 0.8487, 0.174, 0.9647], ["O", 0.6699, 0.5005, 0.9106], ["O", 0.3331, 0.6777, 0.9636], ["Lu", 0.0765, 0.586, 0.8672], ["O", 0.8406, 0.6676, 0.9613], ["Lu", 0.6999, 0.7255, 0.6844], ["O", 0.2491, 0.6444, 0.9006], ["Lu", 0.4838, 0.3268, 0.9342], ["O", 0.1337, 0.3028, 0.8274], ["O", 0.284, 0.6878, 0.7097], ["Lu", 0.6999, 0.0734, 0.8701], ["O", 0.9443, 0.4567, 0.7765], ["O", 0.4251, 0.4987, 0.8448], ["O", 0.8997, 0.9037, 0.7814], ["Lu", 0.8192, 0.0341, 0.7507], ["Lu", 0.9878, 0.8337, 0.8687], ["O", 0.4902, 0.4983, 0.9613], ["Lu", 0.9718, 0.34, 0.6812], ["O", 0.6963, 0.8868, 0.7141], ["Lu", 0.7841, 0.3279, 0.7418], ["O", 0.8124, 0.7046, 0.84], ["O", 0.8166, 0.1877, 0.7142], ["O", 0.3649, 0.394, 0.7724], ["O", 0.334, 0.6796, 0.6522], ["O", 0.9852, 0.9846, 0.6517], ["Lu", 0.1705, 0.253, 0.7429], ["O", 0.8859, 0.8656, 0.9071], ["Lu", 0.6714, 0.1246, 0.9362], ["Lu", 0.972, 0.6635, 0.6799], ["O", 0.6698, 0.8371, 0.9627], ["O", 0.4993, 0.9914, 0.9004], ["O", 0.012, 0.061, 0.7208]]}, "definitions": "The barrier for holes is the channel's valence edge less the insulator's, and that for electrons is the insulator's conduction edge less the channel's. By our own rule, the glass's valence edge passes over one filled level for every 20 anions, which in oxides usually puts it 0.2 to 0.7 eV under the highest, and with nitrogen can put it further. Its conduction edge passes over up to as many empty levels that are spread over fewer than ten atoms.", "run_times": ["r²SCAN and HSE06 on the channel's crystal (8 atoms): 8 s on 16 vCPUs (Intel Xeon).", "melt, quench and vibrations of the glass with PET-MAD, 6 runs (98 atoms): 849 to 3,425 s each on 4 vCPUs (AMD EPYC, Intel Xeon).", "r²SCAN relaxation of the glass in the DFT code, 6 runs (98 atoms): 200 to 2,115 s each on 16 vCPUs (AMD EPYC, Intel Xeon).", "levels of the glass in the DFT code, once with HSE06 and twice with dielectric-dependent PBE0, 6 runs (98 atoms): 679 to 1,018 s each on 16 vCPUs (AMD EPYC, Intel Xeon).", "melt and quench of the insulator on the channel with PET-MAD, 10 runs (273 atoms): 646 to 12,651 s each on 16 vCPUs (AMD EPYC, Intel Xeon).", "r²SCAN relaxation of the stack in the DFT code, 10 runs (369 atoms): 258 to 908 s each on 16 vCPUs (AMD EPYC, Intel Xeon)."]}